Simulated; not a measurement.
{"formula": "ScNbO4", "space_group": "P2/c", "property": "vacancy", "of": {"defect": "Nb vacancy", "charge": 0}, "method": {"name": "r²SCAN supercell, relaxed in a fixed cell", "program": "our DFT code", "known_error": "In 25 pure metals the vacancy's energy was 0.3 eV from the measured one on average and up to 1.1 eV off, and five vacancies other than O's in compounds with a gap were 0.2 to 1.1 eV too low; no alloy or metallic compound was checked, and of magnetic compounds only two oxides, whose O vacancies were 0.3 and 0.9 eV too high."}, "notes": ["It is in a supercell of 96 atoms that repeats every 11.2 Å.", "In the compound the chemical potential of Nb is at most its element's, and wherever it is lower, the vacancy costs less by as much.", "Only the neutral defect was calculated, though in a crystal with a gap a charged one may cost less.", "The remaining notes are on the crystal's structure and ground state.", "In a wide-gap oxide of Ti, V, Nb, Ta, Mo or W, the gap in r²SCAN is typically 0 to 15% below the measured edge of absorption, by our tests."], "caution": "Some of these results are doubtful; see the notes after them.", "values": {"formation_energy_with_its_atom_put_in_its_element_eV": 15.09, "the_same_with_no_atom_moved_eV": 19.14, "element_as": "bcc Nb (space group Im-3m)", "change_of_net_moment_muB": 1.0, "is_lower_by_another_search": true}, "structure": {"cell": {"a": 4.821, "b": 5.689, "c": 5.093, "beta": 91.08}, "sites": [["Sc", "2e", 0, 0.1824, 0.25], ["Nb", "2f", 0.5, 0.6838, 0.25], ["O", "4g", 0.236, 0.1144, 0.5928], ["O", "4g", 0.2815, 0.3937, 0.0621]], "relaxed_in": "r²SCAN", "starting_structure": "a calculated one from the Materials Project"}, "ground_state": {"method": "r²SCAN", "program": "our DFT code", "energy_above_hull_meV_per_atom": 0, "magnetic_order": "none"}, "notes_on_the_results": {"notes": ["Relaxing moves the nearest atoms: 6 O by between 1.14 Å inwards and 0.26 Å outwards. That counts only the distance from the site, and the whole move is up to 1.84 Å. The distances that shorten by 0.4 Å or more, to under 3.6 Å, are 1 O–O from 2.98 to 1.29 Å, 1 O–O from 2.87 to 1.40 Å, 1 O–Sc from 3.58 to 3.07 Å, 1 O–Sc from 4.95 to 3.33 Å, 1 Nb–O from 4.81 to 3.25 Å, 1 O–O from 2.94 to 2.26 Å and 2 more, which may include new bonds.", "The crystal's gap in r²SCAN is 4.00 eV, and the vacancy leaves 2.0 electrons in it, about 0.3 eV above the valence band, and 1.0 empty states in it, about 1.7 eV above the valence band. Further filled levels lie up to about 0.1 eV above the valence band.", "Many real oxides, nitrides and halides trap a hole on one or two anions beside a cation's vacancy, and a functional without exact exchange tends to spread it. So such a vacancy's empty levels may lie much deeper in the gap, and nothing here shows that it is a shallow acceptor.", "A learned potential (PET-OMat) gave DFT its first guess. It also pushed the atoms around this vacancy to look for other minima, and the lowest that it reached in that way led DFT to the form that counts. Such a search can miss a still lower one. Six further starting structures for DFT had a new bond or two between the vacancy's anions. Those gave no clearly lower form. Also relaxed: the same site from a starting structure with bonded anions, 0.70 eV higher (its largest move is O's 1.78 Å and its shortest new contact is O–O at 1.29 Å); the same site from a starting structure with bonded anions, 1.16 eV higher (its largest move is O's 1.69 Å, its shortest new contact is O–O at 1.33 Å and its highest filled level lies about 0.7 eV above the valence band); the same site from a starting structure with bonded anions, 1.80 eV higher (its largest move is O's 1.46 Å, its shortest new contact is O–O at 1.32 Å and its highest filled level lies about 0.7 eV above the valence band); the same site from a starting structure with bonded anions, 2.18 eV higher; the same site from a starting structure with bonded anions, 2.21 eV higher; the same site from the undistorted crystal, 2.36 eV higher; the same site from a starting structure with bonded anions, 3.26 eV higher.", "Our separate study of its charges, by VASP in the same functional, gave the neutral vacancy 14.68 eV against its element. So a lower form may have been missed here, though that study's supercell and single k-point may account for a few tenths of an eV."]}, "run_times": {"this_property": ["The learned potential PET-OMat, relaxations of a supercell with a vacancy (95 atoms, 1 defect position): 87 s on 16 vCPUs (Intel Xeon).", "Our DFT code, r²SCAN relaxation in a fixed cell, 17 runs (9 k-points): from 57 s (96 atoms, 6 steps) to 5.6 min (95 atoms, spin-polarised, 13 steps) on 16 vCPUs (AMD EPYC), summing to 46 min.", "Our DFT code, r²SCAN single point, 17 runs (95 atoms, spin-polarised): from 55 s to 2.8 min (both of those: 9 k-points) on 16 vCPUs (AMD EPYC), summing to 25 min.", "Our DFT code, r²SCAN single point, 2 runs (12 atoms): 5 s (128 k-points) and 6 s (72 k-points) on 4 vCPUs.", "Together these used 19 vCPU-hours.", "Its runs, timed or not, include those on the perfect crystal, but not any shared ones behind its element's energy."]}}